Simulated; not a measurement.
{"formula": "CrMnFeGa", "space_group": "F-43m", "property": "magnetic moments under pressure", "method": {"name": "r²SCAN, from cells of slightly less and more volume with the shape and atoms relaxed, at 0 K", "program": "dft", "known_error": "In our tests of r²SCAN on three strongly magnetic metals, the net moment's fall with pressure was within 12% of the measured one in two of them, but three times too small in YFe₂, and in 29 crystals whose d ln m/d ln V was 1 or more, another meta-GGA found no magnetic order in half, and typically differed by a factor of two in the rest."}, "notes": ["r²SCAN can give V, Cr or Mn moments that are too large, or that the real metal lacks, and may then make it far too soft. In one test, on ten metals in which a third or more of the atoms were of those elements and had at least 1 μB, three bulk moduli were 24 to 43% below the measured ones, and the rest within 18%.", "The remaining notes are on the crystal's structure and ground state.", "r²SCAN puts the magnetic metals Cr, Fe and Co too low in energy beside many of their compounds, so one that has been made can seem unstable, most of all where that element is among its competing phases.", "r²SCAN can give a metal moments that are too large, or that the real one lacks, and can choose the wrong order."], "values": {"log_moment_slope_with_log_volume": 0.92, "hydrostatic_bulk_modulus_GPa": 132}, "structure": {"cell": {"a": 5.895}, "sites": [["Cr", "4a", 0, 0, 0], ["Mn", "4c", 0.25, 0.25, 0.25], ["Fe", "4b", 0.5, 0.5, 0.5], ["Ga", "4d", 0.75, 0.75, 0.75]], "relaxed_in": "r²SCAN", "starting_structure": "a calculated one from the Alexandria database"}, "ground_state": {"method": "r²SCAN", "program": "dft", "energy_above_hull_meV_per_atom": 98, "magnetic_order": "ferrimagnetic"}, "notes_on_the_results": {"notes": ["With 2% less and more volume (steps of 0.02 in ln V), and the shape and atoms relaxed, in the same magnetic order, the pressure changes by +2.77 and −2.52 GPa, which is a bulk modulus of 132 GPa.", "The integral of the spin density's size, which is 2.01 μB per atom, changes by −1.86% when squeezed and by +1.81% when stretched, so d ln m/d ln V is 0.92. The net moment changes by −0.002 and +0.003 μB per formula unit."]}, "run_times": {"this_property": ["r²SCAN relaxation in a fixed cell, 3 runs (4 atoms, 16×16×16 k-mesh, spin-polarised, 1 step): 11 to 19 s each on 16 vCPUs (Intel Xeon), summing to 44 s."]}}